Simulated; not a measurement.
{"material": "amorphous Dy₀.₆Hf₀.₄O₁.₄₆N₀.₁₆ on GaN", "family": "amorphous insulators on GaN and silicon carbide", "design": {"channel": "GaN", "host": "Dy", "guest": "Hf", "share": 0.4, "nitrogen": 0.1}, "what": "one cell of amorphous Dy₀.₆Hf₀.₄O₁.₄₆N₀.₁₆", "formula": "Dy22Hf15N6O54", "method": "Quenched from the melt with the learned potential PET-MAD, which also gave the vibrations, and relaxed with its cell in r²SCAN (our DFT code). The gap with vibrations is from one snapshot, so its difference from the gap at rest is noisy. A gap is at Γ. It passes over one filled level for every 20 anions, and up to as many empty ones that are spread over fewer than ten atoms. The optical permittivity is from r²SCAN in VASP.", "check_against_measurements": {"summary": "Barriers for holes were compared with 18 photoemission values from three groups, mostly of simple oxides on GaN. A change of insulator within one group's values was 0.63 eV off, against 1.03 eV for predicting no change, but among the metal oxides alone it was hardly better than predicting no change. Barriers for electrons failed the same check (1.6 eV off, no better than no change), and oxynitrides, the interface's own dipole and the other properties are unchecked.", "properties": {"barrier for holes": {"bar": "missed, with an error in a change of 0.63 eV, where 0.5 was allowed and predicting no change gives 1.03", "least_change_taken_as_resolved": "0.65 eV"}}, "failed": {"barrier for electrons": "an error in a change of 1.63 eV, against a bar of 0.50 and 1.60 for predicting no change"}}, "known_limit": "Against 12 measured cases on GaN and SiC, ten of this method's conduction edges were within about 0.8 eV, as often high as low. MgO's was about 3 eV too low, and that of an oxide of Al and Ti 1.5 eV too high. So a change in the barrier for electrons between insulators was no better than predicting none. Where our DFT code holds a lanthanide's 4f shell in the core, it uses pslibrary's PAW files with an added f projector. That projector was set by agreement with VASP, so a repeat in VASP isn't wholly independent.", "caveats": ["The learned potential treated Dy as Y. DFT has Dy with its 4f shell in the core, so the edges leave out any 4f levels.", "By our own rule, a cell is partly crystallised if its cations' strongest Bragg peak is over half a perfect crystal's. Glassy ones have 0.15 to 0.4 of it, and some lie between.", "The hybrid's gaps of these glasses can miss those of real films by about 2 eV either way. Silica's is 9.9 eV against a measured 8.9 (Afanas'ev and Stesmans, 2000), and MgO's barriers on GaN are 2.3 eV for holes and 0.1 for electrons, against a measured 1.2 and 2.8 (Supardan and colleagues, 2019)."], "quench_ps": 14.1, "partly_crystallised": false, "density_g_cm3": 8.859, "optical_permittivity_zz": 4.261, "gap_ev": {"r2scan": 3.814, "hse06": 4.645, "dielectric_dependent_pbe0": 5.251, "dielectric_dependent_pbe0_with_vibrations": 5.214}, "cations": {"Dy": {"anions_around": 6.818, "median_bond_angstrom": 2.305}, "Hf": {"anions_around": 5.733, "median_bond_angstrom": 2.096}}, "largest_force_left_ev_angstrom": 0.042, "structure_from_learned_potential": {"lattice_angstrom": [[11.083, 0.0, 0.0], [0.0, 11.083, 0.0], [0.0, 0.0, 11.083]], "sites_fractional": [["Dy", 0.1955, 0.8337, 0.8025], ["O", 0.0851, 0.763, 0.9552], ["Dy", 0.1939, 0.117, 0.5638], ["O", 0.6062, 0.8521, 0.1126], ["O", 0.2618, 0.2355, 0.7259], ["O", 0.6033, 0.3117, 0.337], ["Dy", 0.7059, 0.2522, 0.1643], ["Dy", 0.7264, 0.9581, 0.969], ["Dy", 0.9332, 0.9928, 0.683], ["Dy", 0.2306, 0.4545, 0.4489], ["Dy", 0.4207, 0.3008, 0.6286], ["Hf", 0.8382, 0.7459, 0.4421], ["Hf", 0.9793, 0.145, 0.0171], ["O", 0.4249, 0.092, 0.6242], ["O", 0.8156, 0.1398, 0.6107], ["O", 0.0773, 0.5111, 0.13], ["Hf", 0.0052, 0.8629, 0.088], ["O", 0.3381, 0.4477, 0.0096], ["Dy", 0.6753, 0.1894, 0.4745], ["O", 0.0308, 0.1526, 0.4617], ["O", 0.8982, 0.0106, 0.1235], ["N", 0.7028, 0.6673, 0.5434], ["O", 0.7426, 0.8418, 0.3109], ["O", 0.4444, 0.4285, 0.7801], ["Hf", 0.1245, 0.3173, 0.784], ["N", 0.9906, 0.6421, 0.4823], ["Dy", 0.9966, 0.5508, 0.6692], ["Hf", 0.4309, 0.9624, 0.4857], ["O", 0.8846, 0.0643, 0.8759], ["Hf", 0.4727, 0.3414, 0.94], ["O", 0.0196, 0.751, 0.7198], ["N", 0.8619, 0.3942, 0.7063], ["O", 0.3246, 0.6671, 0.1346], ["O", 0.8052, 0.8579, 0.7676], ["O", 0.3115, 0.4219, 0.2653], ["Dy", 0.1225, 0.8014, 0.5209], ["O", 0.5539, 0.6145, 0.0532], ["O", 0.3918, 0.5041, 0.5563], ["N", 0.0624, 0.8039, 0.25], ["Hf", 0.1352, 0.3433, 0.1853], ["Hf", 0.3494, 0.5854, 0.7292], ["O", 0.8212, 0.3254, 0.4361], ["O", 0.0047, 0.2156, 0.1896], ["O", 0.9748, 0.5557, 0.8891], ["Dy", 0.4446, 0.7866, 0.0068], ["O", 0.3154, 0.2639, 0.4634], ["O", 0.2637, 0.2063, 0.1676], ["Dy", 0.6573, 0.4794, 0.7108], ["O", 0.1859, 0.4972, 0.7822], ["O", 0.5337, 0.8849, 0.6263], ["Hf", 0.6209, 0.9653, 0.2557], ["O", 0.8353, 0.2639, 0.9964], ["O", 0.7515, 0.6284, 0.8164], ["O", 0.2153, 0.6504, 0.3786], ["O", 0.2661, 0.7222, 0.6409], ["O", 0.6299, 0.081, 0.1121], ["O", 0.5224, 0.6424, 0.7037], ["Dy", 0.4132, 0.2486, 0.2878], ["O", 0.5159, 0.0771, 0.372], ["O", 0.1063, 0.0063, 0.0051], ["O", 0.9281, 0.9017, 0.4925], ["N", 0.8464, 0.7809, 0.0289], ["Dy", 0.1775, 0.5779, 0.9773], ["O", 0.0276, 0.1843, 0.7079], ["Hf", 0.0433, 0.6133, 0.3011], ["Dy", 0.2912, 0.0754, 0.0224], ["Hf", 0.4858, 0.0141, 0.7811], ["O", 0.4826, 0.8326, 0.3652], ["Dy", 0.5063, 0.6642, 0.4771], ["Hf", 0.9064, 0.7242, 0.8656], ["O", 0.1047, 0.2771, 0.9635], ["Dy", 0.277, 0.8177, 0.2691], ["O", 0.6401, 0.0818, 0.8299], ["Dy", 0.9428, 0.0412, 0.3274], ["O", 0.7543, 0.0915, 0.3174], ["Dy", 0.7699, 0.2215, 0.7955], ["O", 0.5738, 0.8569, 0.8609], ["O", 0.6146, 0.3025, 0.6285], ["Dy", 0.7109, 0.6929, 0.1561], ["N", 0.258, 0.9476, 0.4423], ["O", 0.4273, 0.1736, 0.9005], ["O", 0.6512, 0.3753, 0.8865], ["O", 0.8502, 0.6286, 0.2942], ["O", 0.5521, 0.5744, 0.3074], ["O", 0.0737, 0.423, 0.3369], ["Hf", 0.9391, 0.2832, 0.5645], ["O", 0.0928, 0.3889, 0.5937], ["O", 0.5184, 0.3402, 0.1185], ["O", 0.3559, 0.9267, 0.1267], ["Dy", 0.8191, 0.4591, 0.9677], ["Hf", 0.4358, 0.5247, 0.1584], ["Dy", 0.7275, 0.4735, 0.3508], ["O", 0.7573, 0.4556, 0.1548], ["O", 0.1288, 0.9589, 0.6657], ["O", 0.3198, 0.6875, 0.8775], ["O", 0.3463, 0.9435, 0.8716], ["Hf", 0.6537, 0.7694, 0.7151]]}, "structure_after_r2scan": {"lattice_angstrom": [[11.07, -0.15, 0.206], [-0.15, 11.007, 0.13], [0.206, 0.13, 11.084]], "sites_fractional": [["Dy", 0.1953, 0.8425, 0.8071], ["O", 0.0799, 0.7559, 0.9557], ["Dy", 0.1926, 0.116, 0.5438], ["O", 0.6029, 0.8539, 0.1188], ["O", 0.2652, 0.2122, 0.7071], ["O", 0.6096, 0.292, 0.3178], ["Dy", 0.7685, 0.2468, 0.1946], ["Dy", 0.7262, 0.9587, 0.9699], ["Dy", 0.9284, 0.0039, 0.6765], ["Dy", 0.2335, 0.4563, 0.4469], ["Dy", 0.4245, 0.311, 0.6161], ["Hf", 0.8348, 0.7377, 0.4487], ["Hf", 0.9842, 0.1404, 0.0152], ["O", 0.4852, 0.1141, 0.6092], ["O", 0.8076, 0.151, 0.6079], ["O", 0.0803, 0.5046, 0.1452], ["Hf", 0.0026, 0.8552, 0.0899], ["O", 0.3379, 0.4598, 0.9996], ["Dy", 0.662, 0.1843, 0.4788], ["O", 0.0219, 0.139, 0.4667], ["O", 0.9073, 0.0052, 0.1325], ["N", 0.6938, 0.669, 0.5513], ["O", 0.7479, 0.8389, 0.3138], ["O", 0.4456, 0.4255, 0.7726], ["Hf", 0.1376, 0.3028, 0.775], ["N", 0.9866, 0.6374, 0.4911], ["Dy", 0.9993, 0.5407, 0.6759], ["Hf", 0.4358, 0.961, 0.4877], ["O", 0.8879, 0.063, 0.8835], ["Hf", 0.4758, 0.3464, 0.9371], ["O", 0.0267, 0.7437, 0.7222], ["N", 0.8489, 0.4022, 0.6724], ["O", 0.3258, 0.6725, 0.1392], ["O", 0.8084, 0.8606, 0.7689], ["O", 0.3041, 0.4175, 0.2628], ["Dy", 0.1202, 0.7968, 0.5343], ["O", 0.5591, 0.6162, 0.0508], ["O", 0.3781, 0.5129, 0.5624], ["N", 0.0573, 0.801, 0.2549], ["Hf", 0.1292, 0.3381, 0.2039], ["Hf", 0.3462, 0.5875, 0.7378], ["O", 0.8241, 0.3115, 0.4056], ["O", 0.9854, 0.2203, 0.1889], ["O", 0.9623, 0.5491, 0.8927], ["Dy", 0.4408, 0.7922, 0.0073], ["O", 0.3212, 0.266, 0.4568], ["O", 0.2501, 0.197, 0.176], ["Dy", 0.6621, 0.4878, 0.6979], ["O", 0.183, 0.4879, 0.7885], ["O", 0.5343, 0.8886, 0.6301], ["Hf", 0.6311, 0.9676, 0.2565], ["O", 0.8557, 0.2789, 0.991], ["O", 0.7477, 0.6308, 0.817], ["O", 0.2092, 0.6487, 0.3799], ["O", 0.2708, 0.7276, 0.645], ["O", 0.6652, 0.0875, 0.1197], ["O", 0.5179, 0.6471, 0.7162], ["Dy", 0.4176, 0.2441, 0.2747], ["O", 0.5144, 0.0717, 0.3611], ["O", 0.1062, 0.9961, 0.9969], ["O", 0.9252, 0.8935, 0.5012], ["N", 0.8422, 0.7767, 0.0315], ["Dy", 0.1666, 0.5719, 0.9769], ["O", 0.0038, 0.1999, 0.7169], ["Hf", 0.0363, 0.6105, 0.3097], ["Dy", 0.2843, 0.0818, 0.016], ["Hf", 0.4989, 0.0264, 0.7789], ["O", 0.4778, 0.8302, 0.3727], ["Dy", 0.5009, 0.6641, 0.4833], ["Hf", 0.9034, 0.7231, 0.8645], ["O", 0.1277, 0.2484, 0.9519], ["Dy", 0.2762, 0.8196, 0.2722], ["O", 0.6516, 0.0933, 0.8304], ["Dy", 0.9409, 0.0169, 0.3354], ["O", 0.7603, 0.0806, 0.3371], ["Dy", 0.7957, 0.2308, 0.8011], ["O", 0.576, 0.8676, 0.8633], ["O", 0.6072, 0.3687, 0.5503], ["Dy", 0.7049, 0.6905, 0.1689], ["N", 0.2627, 0.95, 0.4476], ["O", 0.4311, 0.1785, 0.8968], ["O", 0.6537, 0.3712, 0.8733], ["O", 0.8438, 0.6187, 0.307], ["O", 0.5416, 0.5736, 0.3101], ["O", 0.065, 0.4055, 0.3577], ["Hf", 0.935, 0.2921, 0.5421], ["O", 0.0994, 0.3839, 0.5961], ["O", 0.5013, 0.3495, 0.1146], ["O", 0.3506, 0.9319, 0.1216], ["Dy", 0.7928, 0.4684, 0.9765], ["Hf", 0.4303, 0.5254, 0.1528], ["Dy", 0.7019, 0.4612, 0.3683], ["O", 0.7535, 0.4535, 0.1652], ["O", 0.1215, 0.9655, 0.6667], ["O", 0.3114, 0.6924, 0.8819], ["O", 0.3505, 0.9513, 0.8654], ["Hf", 0.6516, 0.7733, 0.7195]]}, "run_times": ["r²SCAN and HSE06 on the channel's crystal in our DFT code (4 atoms): 11 s on 16 vCPUs (Intel Xeon).", "melt, quench and vibrations of the glass with PET-MAD, 6 runs (97 atoms): 1,806 to 2,161 s each on 4 vCPUs (AMD EPYC).", "r²SCAN relaxation of the glass in our DFT code, 6 runs (97 atoms): 147 to 404 s each on 16 vCPUs (AMD EPYC, Intel Xeon).", "levels of the glass in our DFT code, once with HSE06 and twice with dielectric-dependent PBE0, 6 runs (97 atoms): 408 to 1,083 s each on 16 vCPUs (AMD EPYC, Intel Xeon).", "melt and quench of the insulator on the channel with PET-MAD, 10 runs (281 atoms): 650 to 1,600 s each on 16 vCPUs (AMD EPYC, Intel Xeon).", "r²SCAN relaxation of the stack in our DFT code, 10 runs (371 atoms): 415 to 814 s each on 16 vCPUs (AMD EPYC, Intel Xeon)."]}